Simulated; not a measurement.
{"formula": "Cu2(PO4)F", "space_group": "C2/c", "property": "altermagnetism and spin splitting", "method": {"name": "r²SCAN", "program": "dft", "known_error": "Its classing of a given order agreed with a second analysis for all 137 antiferromagnets in our tests, so it is as sure as the calculated order and structure."}, "notes": ["These values belong to the calculated collinear order, which may well not be the real one, and another order would have others.", "The remaining notes are on the crystal's structure and ground state.", "r²SCAN can choose the wrong magnetic order, or give one to a crystal that really has none."], "caution": "The crystal's structure or ground state is in some doubt; see the notes after the results.", "values": {"is_altermagnet": false, "largest_spin_moment_within_a_sphere_μB": 0.72, "best_other_order_less_best_altermagnet_meV_per_magnetic_atom": -5.4}, "structure": {"cell": {"a": 12.71, "b": 6.179, "c": 10.051, "beta": 119.2}, "sites": [["Cu", "8f", 0.0618, 0.2422, 0.0026], ["Cu", "8f", 0.1524, 0.3832, 0.3489], ["P", "8f", 0.1717, 0.1082, 0.8013], ["O", "8f", 0.0769, 0.0738, 0.6349], ["O", "8f", 0.137, 0.3046, 0.8679], ["O", "8f", 0.1824, 0.0853, 0.402], ["O", "8f", 0.2041, 0.3466, 0.1889], ["F", "8f", 0.0256, 0.3794, 0.4042]], "relaxed_in": "r²SCAN", "starting_structure": "a measured one from the Crystallography Open Database"}, "ground_state": {"method": "r²SCAN", "program": "dft", "energy_above_hull_meV_per_atom": 0, "magnetic_order": "antiferromagnetic"}, "notes_on_the_results": {"notes": ["In the calculated order, spins are opposed in all of the Cu1–Cu2 pairs at 3.21 Å and in all of the Cu2–Cu2 pairs at 3.28 Å. An element's sites are numbered as they come in the structure. The real crystal's pattern can be another.", "It isn't an altermagnet, since a translation takes one spin's atoms to the other's, which makes the two spins' bands the same at every k-point. Of the orders that were searched, the best altermagnet lies 5.4 meV per Cu higher. That compares the best order of each sort on the structure and k-points of the search's rougher runs, and so leaves out what each gains by relaxing.", "The remaining notes are on the crystal's structure and ground state.", "Without a U, the gap in r²SCAN of a compound with moments on an open d shell can be several times too narrow."]}}